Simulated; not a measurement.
{"formula": "CaLaFeTiO6", "space_group": "Pc", "property": "lattice thermal conductivity", "of": {"temperature_K": 300}, "method": {"name": "the phonons' Boltzmann equation with three-phonon, four-phonon and isotope scattering but none by spins, and wave-like tunnelling between branches, on forces from r²SCAN+U", "program": "The DFT code, phono3py 4.13 and FourPhonon 1.3, with our own scripts for the force constants", "known_error": "In our test of r²SCAN near 300 K on 44 crystals that are bonded in three dimensions, it lay typically 13% above single crystals' measured values and 50% above polycrystals', and one in ten was off by a factor of 2. None of those was a metal or a magnet, or held hydrogen."}, "notes": ["The crystal is taken as perfectly ordered, and any mixing of its elements on one kind of site, as in a solid solution, would usually lower the conductivity, and greatly if their masses differ widely.", "The conductivity is a mean over directions, for the perfect lattice as it is at 0 K, whether or not that survives to this temperature.", "The force constants were fitted to the forces in 70 randomly displaced supercells, with Born charges found by perturbation theory with PBEsol+U, on the crystal as relaxed in that, with a U of 3.5 eV on Fe.", "The forces are those of the antiferromagnetic state that was calculated, at 0 K. Heat that the spins carry is left out, and so is their scattering of phonons. That scattering would lower the lattice's part, above all where the spins are disordered. In our test at 300 K, MnF₂, MnO and MnTe, and NiO and Fe₂O₃ with a U, came out at 0.7 to 1.4 times their measured conductivities, but Cr₂O₃ at 3.4 times.", "The strongest bonds set the cubic forces' share, which says little of a loosely held atom.", "The carriers' medians are weighted by the heat that each mode carries, and that of the free path needn't be the product of the other two. These medians follow whichever modes still carry the heat, so more scattering can raise them.", "Branches are counted from the lowest at each wavevector.", "The phonons' mesh has 315 wavevectors, and a listed mode's share of the heat is that of all its equivalent wavevectors together. The modes nearest Γ also stand for the longer waves that the mesh misses, so their shares, and those of the lowest frequencies, depend on the mesh.", "Tunnelling between branches is in the conductivity, and is left out of the shares of the heat and of the medians.", "The heat capacity and the diffusivity too are the vibrations' alone.", "Wavevectors q are in the reciprocal axes of the conventional cell.", "The remaining notes are on the crystal's structure and ground state.", "In our tests on oxides, the gap in r²SCAN with a U missed measured ones by 0.5 eV on average, and was about as often too wide as too narrow.", "r²SCAN+U can choose the wrong magnetic order, or give one to a crystal that really has none."], "values": {"conductivity_W_per_m_K": 3.6, "conductivity_by_axis_W_per_m_K": {"a": 3.8, "b": 3.2, "c": 3.8}, "isotopically_pure_conductivity_W_per_m_K": 3.6, "conductivity_in_100_nm_grains_W_per_m_K": 2.7, "conductivity_by_axis_within_one_100_nm_grain_W_per_m_K": {"a": 2.8, "b": 2.5, "c": 2.7}, "frequency_below_which_heat_is_carried_in_100_nm_grains_cm-1": {"50%": 72, "90%": 306}, "percent_of_heat_by_the_lowest_three_branches_in_100_nm_grains": 62, "lattice_thermal_diffusivity_mm2_per_s": 1.3, "isochoric_heat_capacity_MJ_per_m3_K": 2.82, "heat_carriers": {"median_free_path_nm": 32, "median_speed_km_per_s": 3.5, "median_lifetime_ps": 9.8, "percent_of_heat_capacity_that_carries_half_the_heat": 0.3}, "frequency_below_which_heat_is_carried_cm-1": {"50%": 62, "90%": 259}, "percent_of_heat_by_frequency_cm-1": {"0 to 50": 33, "50 to 100": 43, "100 to 150": 4, "150 to 200": 5, "200 to 250": 5, "250 to 300": 4, "300 to 350": 2, "350 to 400": 2, "over 400": 3}, "percent_of_heat_by_branch": {"1": 25, "2": 26, "3": 23, "4": 1, "5": 2, "6": 1, "7 to 60": 22}, "modes_that_carry_the_most_heat": [{"branch": 3, "at": "q = (1/9, 0, −1/5)", "equivalent_wavevectors": 2, "frequency_cm-1": 59, "speed_km_per_s": 7.1, "lifetime_ps": 19, "percent_of_heat": 6.1}, {"branch": 3, "at": "q = (1/9, 0, 0)", "equivalent_wavevectors": 2, "frequency_cm-1": 62, "speed_km_per_s": 7.0, "lifetime_ps": 17, "percent_of_heat": 5.7}, {"branch": 1, "at": "q = (0, 0, 1/5)", "equivalent_wavevectors": 2, "frequency_cm-1": 36, "speed_km_per_s": 4.0, "lifetime_ps": 39, "percent_of_heat": 4.3}, {"branch": 2, "at": "q = (0, 1/7, 0)", "equivalent_wavevectors": 2, "frequency_cm-1": 38, "speed_km_per_s": 4.2, "lifetime_ps": 26, "percent_of_heat": 3.6}, {"branch": 3, "at": "q = (0, 0, 1/5)", "equivalent_wavevectors": 2, "frequency_cm-1": 63, "speed_km_per_s": 6.8, "lifetime_ps": 10, "percent_of_heat": 3.1}, {"branch": 1, "at": "q = (1/9, 0, −1/5)", "equivalent_wavevectors": 2, "frequency_cm-1": 31, "speed_km_per_s": 3.9, "lifetime_ps": 30, "percent_of_heat": 3.0}, {"branch": 3, "at": "q = (0, 1/7, 0)", "equivalent_wavevectors": 2, "frequency_cm-1": 59, "speed_km_per_s": 5.8, "lifetime_ps": 9.9, "percent_of_heat": 2.7}, {"branch": 1, "at": "q = (1/9, 0, 0)", "equivalent_wavevectors": 2, "frequency_cm-1": 33, "speed_km_per_s": 3.7, "lifetime_ps": 27, "percent_of_heat": 2.6}], "heat_capacity_weighted_anharmonic_linewidth_percent_of_frequency": 3.0, "cubic_forces_at_classical_thermal_displacements_percent_of_harmonic": 14, "four_phonon_percent_of_heat_carrying_phonons_scattering": 6, "tunnelling_percent_of_conductivity": 20}, "structure": {"cell": {"a": 5.474, "b": 5.533, "c": 9.497, "beta": 125.18}, "sites": [["Ca", "2a", 0, 0.2071, 0], ["La", "2a", 0.4849, 0.2808, 0.5007], ["Fe", "2a", 0.7397, 0.2508, 0.2497], ["Ti", "2a", 0.2419, 0.2497, 0.7516], ["O", "2a", 0.0672, 0.0318, 0.2889], ["O", "2a", 0.4032, 0.4649, 0.2071], ["O", "2a", 0.4827, 0.0372, 0.7122], ["O", "2a", 0.5682, 0.2658, 0.9963], ["O", "2a", 0.9227, 0.2293, 0.5038], ["O", "2a", 0.9966, 0.456, 0.7921]], "relaxed_in": "r²SCAN+U (U = 2.5 eV on Fe and 1.4 eV on Ti)", "starting_structure": "a calculated one from the Materials Project"}, "ground_state": {"method": "r²SCAN+U", "program": "dft", "energy_above_hull_meV_per_atom": 13, "magnetic_order": "antiferromagnetic"}, "notes_on_the_results": {"notes": ["The conductivity would be 5% higher without four-phonon scattering, and unchanged in the relaxation-time approximation.", "Our own correction for the longest sound waves, which phono3py's mesh samples poorly, gives 17% of the conductivity.", "The grains' walls are taken to scatter every phonon. The conductivity in grains includes 0.73 W/(m K) of tunnelling, which was calculated again with the walls' scattering added to the modes' widths. The values by axis within one grain include tunnelling.", "Tunnelling isn't calculated again for the mean values without four-phonon scattering and with one isotope of each element, but is held at 0.73 W/(m K).", "By the fitted force constants, the lowest optical mode at Γ is 92 cm⁻¹, moving the atoms mostly along b, with 88% of its kinetic energy on La; and the lowest mode of the waves that double the cell, at q = (0, 0, 1/2), is 77 cm⁻¹, with 57% of its kinetic energy on La and 17% on O. A mode can be low because its atoms are heavy, so these shares needn't show which atom is held most loosely.", "A separate calculation of its harmonic spectrum, by frozen waves, found no imaginary mode at its own wavevectors."]}, "run_times": {"this_property": ["Drawing of randomly displaced supercells: 5 s on 4 vCPUs (AMD EPYC).", "r²SCAN+U single point, 74 runs (spin-polarised): from 28 s (120 atoms, 3 k-points) to 5.5 min (200 atoms, 6 k-points) on 16 vCPUs, summing to 1.9 h.", "PBEsol+U single point, 2 runs (40 atoms, spin-polarised): 22 s (24 k-points) and 65 s (96 k-points) on 16 vCPUs (AMD EPYC).", "PBEsol+U relaxation (40 atoms, 24 k-points, spin-polarised, 6 steps): 34 s on 16 vCPUs (AMD EPYC).", "PBEsol+U single point with band energies, 2 runs (40 atoms, 96 k-points, spin-polarised): 92 s (bands at 28 k-points) and 2.4 min (bands at 73 k-points) on 16 vCPUs (AMD EPYC).", "PBEsol+U DFPT permittivity and Born charges with their ground state (40 atoms, 32 k-points, further k-points of its own for the field's response, spin-polarised): 5.2 min on 16 vCPUs (Intel Xeon).", "phono3py and FourPhonon, phonon Boltzmann transport with three-phonon scattering and randomly sampled four-phonon processes, after a fit of force constants to given forces (20 atoms, 315 three-phonon q-points): 10 min on 16 vCPUs (AMD EPYC).", "Together these used 36 vCPU-hours."]}}